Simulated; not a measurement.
{"formula": "CaLu2O4", "space_group": "Cmcm", "property": "effective masses", "method": {"name": "r²SCAN without spin–orbit coupling or phonons, as the bare bands' conductivity masses, averaged over each edge's carriers at 300 K", "program": "The DFT code and BoltzTraP2 26.3.1", "known_error": "In our tests against HSE06 with spin–orbit coupling, r²SCAN's mean masses were 8% off for the electrons of 12 semiconductors and 13% off for the holes of nine, which were mostly too light."}, "notes": ["A carrier's mass is the harmonic mean over directions.", "The distance to the next band is the least at one k-point, among the states within 0.1 eV of the edge.", "r²SCAN puts lutetium's filled 4f level too high, so it may form the valence top here or mix into it, where a real crystal's doesn't.", "Coordinates of k are in the reciprocal axes of the conventional cell.", "The remaining notes are on the crystal's structure and ground state.", "The gap in r²SCAN is typically 20 to 30% too narrow, by our tests."], "structure": {"cell": {"a": 3.231, "b": 10.742, "c": 10.746}, "sites": [["Ca", "4c", 0, 0.1129, 0.25], ["Lu", "8f", 0, 0.3675, 0.074], ["O", "4a", 0, 0, 0], ["O", "4c", 0, 0.4622, 0.25], ["O", "8f", 0, 0.267, 0.6127]], "relaxed_in": "r²SCAN", "starting_structure": "a guess, made by putting other elements into a known structure and scaling its cell"}, "values": {"electron_mass_mₑ": 0.71, "electron_masses_by_direction_mₑ": {"along a": 0.44, "along b": 0.78, "along c": 1.5}, "electron_density_of_states_mass_mₑ": 0.8, "effective_density_of_conduction_states_at_300_K_per_cm3": 1.8e+19, "conduction_bottom_at": "zone-boundary point k = (0, 1, 0)", "distance_to_the_next_conduction_band_eV": 0.25, "hole_mass_mₑ": 1.8, "hole_masses_by_direction_mₑ": {"along c": 0.74, "along b": 4.8, "along a": 8.1}, "hole_density_of_states_mass_mₑ": 3.6, "effective_density_of_valence_states_at_300_K_per_cm3": 1.7e+20, "valence_top_at": "Γ", "distance_to_the_next_valence_band_eV": 0.11}, "ground_state": {"method": "r²SCAN", "program": "dft", "energy_above_hull_meV_per_atom": 44, "magnetic_order": "none"}, "notes_on_the_results": {"notes": ["The remaining notes are on the crystal's structure and ground state.", "Another structure of this formula, a measured one (COD 2002246) in space group Pnma, lies 12 meV per atom below the crystal."]}, "run_times": {"this_property": ["r²SCAN single point with band energies, 2 runs (14 atoms, 80 k-points): 14 s (bands at 26 k-points) and 20 s (bands at 68 k-points) on 4 vCPUs (AMD EPYC).", "r²SCAN single point with band energies, 4 runs (14 atoms, 80 k-points): from 12 s (bands at 320 k-points) to 23 s (bands at 291 k-points) on 16 vCPUs (AMD EPYC), summing to 70 s.", "BoltzTraP2, band interpolation and Boltzmann transport (14 atoms, 7 bands, 600 irreducible k-points): 26 s on 4 vCPUs (Intel Xeon).", "Together these used 23 vCPU-minutes."]}}